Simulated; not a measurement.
{"formula": "C9H8BrIOSe", "space_group": "P2_1", "property": "band gap", "method": {"name": "HSE06, without phonons or spin–orbit coupling, but for the values that name the coupling", "program": "dft", "known_error": ""}, "notes": ["The change that spin–orbit coupling makes to the gap is from HSE06 made self-consistent with it.", "Coordinates of k are in the reciprocal axes of the conventional cell."], "structure": {"cell": {"a": 11.616, "b": 4.149, "c": 11.968, "beta": 108.87}, "sites": [["C", "2a", 0.0075, 0, 0.1994], ["C", "2a", 0.0224, 0.2658, 0.628], ["C", "2a", 0.0533, 0.8371, 0.3063], ["C", "2a", 0.1151, 0.5842, 0.8436], ["C", "2a", 0.1437, 0.357, 0.671], ["C", "2a", 0.1917, 0.5126, 0.7786], ["C", "2a", 0.2492, 0.2237, 0.236], ["C", "2a", 0.3622, 0.2435, 0.2325], ["C", "2a", 0.47, 0.3708, 0.3288], ["H", "2a", 0.0134, 0.6415, 0.4556], ["H", "2a", 0.1513, 0.7107, 0.9269], ["H", "2a", 0.1482, 0.7673, 0.3401], ["H", "2a", 0.2321, 0.2919, 0.3168], ["H", "2a", 0.2867, 0.5818, 0.8111], ["H", "2a", 0.4508, 0.7158, 0.6617], ["H", "2a", 0.4933, 0.6099, 0.3034], ["H", "2a", 0.5141, 0.0859, 0.5195], ["O", "2a", 0.4452, 0.3901, 0.4376], ["Se", "2a", 0.111, 0.1063, 0.1086], ["I", "2a", 0.4069, 0.1064, 0.0822], ["Br", "2a", 0.2452, 0.2738, 0.5771]], "relaxed_in": "r²SCAN+rVV10", "starting_structure": "a measured one from the Crystallography Open Database"}, "values": {"band_gap_eV": 3.46, "gap_type": "indirect, but nearly direct", "valence_top_at": "zone-boundary point k = (0, 0, 0.5)", "conduction_bottom_at": "Γ", "least_direct_gap_eV": 3.49, "least_direct_gap_at": "Γ", "band_gap_with_spin_orbit_eV": 3.46, "least_direct_gap_with_spin_orbit_eV": 3.49}, "ground_state": {"method": "r²SCAN+rVV10", "program": "dft", "energy_above_hull_meV_per_atom": 262, "band_gap_eV": 2.71, "band_gap_with_spin_orbit_eV": 2.71, "magnetic_order": "none"}, "notes_on_the_results": {"notes": ["At their nearest, the two edges' k-points lie 0.28 Å⁻¹ apart.", "The remaining notes are on the crystal's structure and ground state.", "Its volume ends 7% smaller than in the measured structure from which it began. The calculation leaves out thermal and zero-point expansion."]}, "run_times": {"this_property": ["HSE06 single point with band energies, 2 runs (42 atoms): 44 s (18 k-points, bands at 7 k-points) and 45 s (8 k-points, bands at 1 k-point) on 16 vCPUs.", "HSE06+SOC single point with band energies (42 atoms, 8 k-points, bands at 1 k-point): 2.7 min on 32 vCPUs (Intel Xeon).", "Together these used 1.8 vCPU-hours."]}}